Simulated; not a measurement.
{"formula": "La3Se2S", "space_group": "Immm", "property": "Bader charges", "method": {"name": "r²SCAN+rVV10, with Bader's analysis of the density", "program": "our DFT code", "known_error": "In our tests on over 100 crystals, our DFT code's and VASP's mean charges of an element differed by 0.01 e in the median, and by about 0.3 e at most, in perchlorates, where our DFT code's match a calculation with all the electrons."}, "notes": ["A Bader charge is not an oxidation state: in a salt it's usually smaller, and in an alloy it also counts how the atoms share the space.", "Our own script averages the atoms' charges, and gives any maximum of the density on a bond between two like atoms of a non-metal or metalloid to those atoms.", "Electrons between the atoms, as in an electride, count as an atom's unless the density has a maximum there."], "caution": "The crystal's structure or ground state is in some doubt; see the notes after the results.", "values": {"mean_charges_e": {"La": 1.55, "Se": -1.52, "S": -1.61}, "mean_basin_volumes_Å3": {"La": 23.2, "Se": 32.2, "S": 28.8}}, "structure": {"cell": {"a": 4.242, "b": 6.013, "c": 12.767}, "sites": [["La", "2a", 0, 0, 0], ["La", "4i", 0, 0, 0.3418], ["Se", "4j", 0.5, 0, 0.1697], ["S", "2d", 0.5, 0, 0.5]], "relaxed_in": "r²SCAN+rVV10", "starting_structure": "a calculated one from the Alexandria database"}, "ground_state": {"method": "r²SCAN+rVV10", "program": "our DFT code", "energy_above_hull_meV_per_atom": 9, "magnetic_order": "none"}, "notes_on_the_results": {"notes": ["The remaining notes are on the crystal's structure and ground state.", "Another structure of this formula, one from OQMD in space group P-3m1, lies 6 meV per atom below the crystal."]}, "run_times": {"this_property": ["Our DFT code, r²SCAN+rVV10 single point with Bader charges (6 atoms, 540 k-points): 27 s on 4 vCPUs (AMD EPYC)."]}}